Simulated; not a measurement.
{"formula": "ZnIn2GeN4", "space_group": "I-42m", "property": "Raman spectrum", "method": {"name": "harmonic modes at Γ, from force constants, Born charges and Raman tensors by perturbation theory in r²SCAN, with Placzek's formula for a powder's areas at 532 nm and 300 K, off resonance", "program": "The DFT code, with our own scripts for the modes, their symmetries and their areas", "known_error": "In our tests on 40 insulators, half of 110 measured Raman lines were met within 1.4%, and nine in ten within 7%; the line of largest area was the one that is measured strongest in 8 of 10 crystals (whose spectra we took from memory), and no efficiency was set against a measured one."}, "notes": ["Strongest means of largest area. Widths aren't calculated, and a narrow line may stand taller.", "Only a few kinds of bond are examined in naming a mode's motion, so it may also stretch others.", "Stability away from Γ wasn't calculated."], "caution": "Some of these results are doubtful; see the notes after them.", "values": {"lines_allowed_by_symmetry": 14, "strongest_line_cm-1": 522, "strongest_line_percent_of_area": 71, "strongest_line_efficiency_1e-9_per_cm_per_sr": 1800, "total_efficiency_1e-9_per_cm_per_sr": 2500, "lines": [{"frequency_cm-1": 141, "symmetry": "B1", "area_percent_of_strongest": "<1", "kinetic_energy_and_motion": "In 96%"}, {"frequency_cm-1": 142, "symmetry": "E", "area_percent_of_strongest": 5, "kinetic_energy_and_motion": "Zn 50%, In 36%"}, {"frequency_cm-1": 165, "symmetry": "B2", "area_percent_of_strongest": 1, "kinetic_energy_and_motion": "Zn 78%, Ge 16%"}, {"frequency_cm-1": 179, "symmetry": "E", "area_percent_of_strongest": "<1", "kinetic_energy_and_motion": "In 86%"}, {"frequency_cm-1": 240, "symmetry": "E", "area_percent_of_strongest": 3, "kinetic_energy_and_motion": "Ge 46%, Zn 33%"}, {"frequency_cm-1": 295, "symmetry": "B2", "area_percent_of_strongest": "<1", "kinetic_energy_and_motion": "Ge 54%, In 38%"}, {"frequency_cm-1": 453, "symmetry": "E", "area_percent_of_strongest": 3, "kinetic_energy_and_motion": "N 85%"}, {"frequency_cm-1": 455, "symmetry": "B2", "area_percent_of_strongest": 4, "kinetic_energy_and_motion": "N 89%"}, {"frequency_cm-1": 522, "symmetry": "A1", "area_percent_of_strongest": 100, "kinetic_energy_and_motion": "N 100%"}, {"frequency_cm-1": 529, "symmetry": "E", "area_percent_of_strongest": 17, "kinetic_energy_and_motion": "N 91%"}, {"frequency_cm-1": 627, "symmetry": "B1", "area_percent_of_strongest": "<1", "kinetic_energy_and_motion": "N 96%"}, {"frequency_cm-1": 639, "symmetry": "B2", "area_percent_of_strongest": "<1", "kinetic_energy_and_motion": "N 92%; stretches Ge–N"}, {"frequency_cm-1": 649, "symmetry": "E", "area_percent_of_strongest": "<1", "kinetic_energy_and_motion": "N 93%; stretches Ge–N"}, {"frequency_cm-1": 698, "symmetry": "A1", "area_percent_of_strongest": 5, "kinetic_energy_and_motion": "N 100%; stretches Ge–N"}], "optical_modes_by_where_symmetry_allows_them": {"Raman": "2A1 + 2B1", "Raman and infrared": "4B2 + 6E", "neither Raman nor infrared": "A2"}, "mean_electronic_permittivity": 7.02}, "structure": {"cell": {"a": 4.774, "c": 9.396}, "sites": [["Zn", "2a", 0, 0, 0], ["In", "4d", 0, 0.5, 0.25], ["Ge", "2b", 0, 0, 0.5], ["N", "8i", 0.2318, 0.2318, 0.3896]], "relaxed_in": "r²SCAN", "starting_structure": "a calculated one from the Alexandria database"}, "ground_state": {"method": "r²SCAN", "program": "dft", "energy_above_hull_meV_per_atom": 47, "magnetic_order": "none"}, "notes_on_the_results": {"notes": ["In the vibration at 522 cm⁻¹, with the largest move of an atom taken as 0.1 Å, the first-order changes of length include +0.03 Å for Ge–N (1.88 Å long), −0.10 Å for Zn–N (2.09 Å long) and +0.04 Å for In–N (2.14 Å long).", "With a least direct gap of only 0.77 eV in r²SCAN, the Raman strengths are rough, and in our test a gap of 1.2 eV gave ZnO the wrong strongest line. They grow fast as a gap narrows, so any error in the gap shows in them, and a laser of 2.33 eV that is near the real gap, or above it, gives other strengths, by resonance.", "Polar modes are given at their transverse frequencies, with only the Raman area that is scattered within about 15 cm⁻¹ of those. Their longitudinal and oblique waves scatter at other frequencies, up to 715 cm⁻¹, and are left out of the lines, the total and the shares.", "The remaining notes are on the crystal's structure and ground state.", "At its size, the gap in r²SCAN is typically 20 to 40% too narrow, by our tests, and can be under half the real one."]}, "run_times": {"this_property": ["r²SCAN DFPT Γ-point phonons, permittivity and Born charges with their ground state (8 atoms, 400 k-points, further k-points of its own for the field's response): 23 s on 16 vCPUs (AMD EPYC).", "r²SCAN DFPT Raman tensors and χ⁽²⁾ with their ground state (8 atoms, 5×5×5 k-mesh, 9×9×9 k-mesh for the density and further k-points of its own for the field's response): 1.9 min on 16 vCPUs (AMD EPYC).", "Together these used 37 vCPU-minutes."]}}